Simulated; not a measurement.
{"formula": "LaAg2Al", "space_group": "Pnma", "property": "Bader charges", "method": {"name": "r²SCAN, with Bader's analysis of the density", "program": "our DFT code", "known_error": "In our tests on over 100 crystals, our DFT code's and VASP's mean charges of an element differed by 0.01 e in the median, and by about 0.3 e at most, in perchlorates, where our DFT code's match a calculation with all the electrons."}, "notes": ["A Bader charge is not an oxidation state: in a salt it's usually smaller, and in an alloy it also counts how the atoms share the space.", "Our own script averages the atoms' charges, and gives any maximum of the density on a bond between two like atoms of a non-metal or metalloid to those atoms.", "Electrons between the atoms, as in an electride, count as an atom's unless the density has a maximum there."], "values": {"mean_charges_e": {"La": 1.44, "Ag": -1.01, "Al": 0.58}, "mean_basin_volumes_Å3": {"La": 23.6, "Ag": 25.1, "Al": 15.5}}, "structure": {"cell": {"a": 8.62, "b": 7.095, "c": 5.84}, "sites": [["La", "4c", 0.056, 0.25, 0.1529], ["Ag", "8d", 0.1752, 0.0521, 0.6142], ["Al", "4c", 0.3864, 0.25, 0.8456]], "relaxed_in": "r²SCAN", "starting_structure": "a calculated one from the Alexandria database"}, "ground_state": {"method": "r²SCAN", "program": "our DFT code", "energy_above_hull_meV_per_atom": 43, "magnetic_order": "none"}, "run_times": {"this_property": ["Our DFT code, r²SCAN single point with Bader charges (16 atoms, 240 k-points): 20 s on 16 vCPUs (AMD EPYC)."]}}